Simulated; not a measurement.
{"formula": "Y2HfAg", "space_group": "P4/mmm", "property": "plasma frequency and Fermi velocity", "method": {"name": "r²SCAN", "program": "The DFT code and BoltzTraP2 26.3.1", "known_error": "In our tests on 28 metals, its plasma frequencies missed the measured ones by 13% in the median and were mostly too high, most of all in the magnets Fe and FeSn, at 1.7 and 2.6 times the measured."}, "notes": ["BoltzTraP2 interpolated the bands from 192 irreducible k-points. The sums over the Fermi surface are at 300 K, without spin–orbit coupling. The plasma frequency is Drude's, unscreened. All electrons are taken to have one mean free path λ, which isn't calculated. Correlations that make electrons heavier are left out."], "structure": {"cell": {"a": 3.421, "c": 8.623}, "sites": [["Y", "2g", 0, 0, 0.2654], ["Hf", "1c", 0.5, 0.5, 0], ["Ag", "1d", 0.5, 0.5, 0.5]], "relaxed_in": "r²SCAN", "starting_structure": "a calculated one from the Alexandria database"}, "values": {"plasma_frequency_eV": 3.6, "rms_fermi_velocity_1e5_m_per_s": 3.63, "resistivity_times_mean_free_path_1e-16_ohm_m2": 14.7, "lowest_plasma_frequency_eV": 3.17, "highest_plasma_frequency_eV": 3.79, "resistivity_times_mean_free_path_along_best_axis_1e-16_ohm_m2": 12.9, "resistivity_times_mean_free_path_along_worst_axis_1e-16_ohm_m2": 20.7}, "ground_state": {"method": "r²SCAN", "program": "dft", "energy_above_hull_meV_per_atom": 120, "magnetic_order": "none"}, "notes_on_the_results": {"notes": ["The plasma frequency is 3.79 eV in the ab plane and 3.17 along c, with a root mean square of 3.60. On their own k-mesh, these sums have 0.95 states per eV and atom at the Fermi level.", "The resistivity times λ is 12.9 × 10⁻¹⁶ Ω m² in the ab plane and 20.7 along c, with a harmonic mean of 14.7."]}, "run_times": {"this_property": ["r²SCAN single point with band energies, 3 runs (4 atoms, 432 k-points): from 7 s (bands at 84 k-points) to 20 s (bands at 192 k-points) on 4 vCPUs, summing to 46 s.", "BoltzTraP2, band interpolation and Boltzmann transport, 2 runs (4 atoms, 5 bands): 4 s (84 irreducible k-points) and 5 s (192 irreducible k-points) on 4 vCPUs (AMD EPYC).", "Together these used 3.7 vCPU-minutes."]}}